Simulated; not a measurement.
{"formula": "Li4UO5", "space_group": "I4/m", "property": "effective masses", "method": {"name": "r²SCAN without spin–orbit coupling or phonons, as the bare bands' conductivity masses, averaged over each edge's carriers at 300 K", "program": "The DFT code and BoltzTraP2 26.3.1"}, "notes": ["A carrier's mass is the harmonic mean over directions.", "The distance to the next band is the least at one k-point, among the states within 0.1 eV of the edge.", "Values are capped at 50 mₑ. A heavier mass is only rough, and the interpolation's noise can make it far too light.", "In reality an actinide's 5f bands are much changed by spin–orbit coupling and by correlation, which are left out, so the figures for any edge that is made of them are only a rough guide.", "Coordinates of k are in the reciprocal axes of the conventional cell.", "The remaining notes are on the crystal's structure and ground state.", "Where empty 5f levels set the gap, that in r²SCAN can be far narrower than a hybrid functional's, and we haven't tested it against measurement.", "With spin–orbit coupling a gap in r²SCAN is usually too narrow, so it needn't be nearer the real one than the gap without."], "caution": "Some of these results are doubtful; see the notes after them.", "values": {"electron_mass_mₑ": "over 50", "electron_masses_by_direction_mₑ": {"in the ab plane": "over 50", "along c": 49}, "electron_density_of_states_mass_mₑ": "over 50", "conduction_bottom_at": "zone-boundary point k = (0.5, 0, 0.5)", "distance_to_the_next_conduction_band_eV": 0.48, "hole_mass_mₑ": 5.2, "hole_masses_by_direction_mₑ": {"in the ab plane": 6.2, "along c": 3.9}, "hole_density_of_states_mass_mₑ": 9.9, "effective_density_of_valence_states_at_300_K_per_cm3": 7.9e+20, "valence_top_at": "zone-boundary point k = (0.5, 0.5, 0)", "distance_to_the_next_valence_band_eV": 0.0}, "structure": {"cell": {"a": 6.689, "c": 4.44}, "sites": [["Li", "8h", 0.1854, 0.4191, 0], ["U", "2a", 0, 0, 0], ["O", "2b", 0, 0, 0.5], ["O", "8h", 0.0868, 0.7112, 0]], "relaxed_in": "r²SCAN", "starting_structure": "a calculated one from the Materials Project"}, "ground_state": {"method": "r²SCAN", "program": "dft", "energy_above_hull_meV_per_atom": 0, "magnetic_order": "none"}, "notes_on_the_results": {"notes": ["Electrons, whose edge lies at the zone-boundary point k = (0.5, 0, 0.5): 150 mₑ in the ab plane and 49.4 along c, with a harmonic mean of 89. Their density-of-states mass, with all bands and valleys, is 50 mₑ. At the edge's own wavevector, the next band lies 0.48 eV higher. Among the states within 0.1 eV of the edge, that vertical distance is no smaller.", "The remaining notes are on the crystal's structure and ground state.", "Learned potentials relaxed some other structures of this formula and put them higher, and DFT didn't calculate them, so one may still be lower."], "on_the_method": {"known_error": "We have no test on bands as narrow as its electrons' and holes', whose masses depend strongly on the functional, and whose real carriers often hop as small polarons."}}, "run_times": {"this_property": ["r²SCAN single point with band energies (10 atoms, 96 k-points, bands at 75 k-points): 6 s on 4 vCPUs (AMD EPYC).", "r²SCAN single point with band energies, 4 runs (10 atoms, 96 k-points): from 4 s to 5 s (both of those: bands at 320 k-points) on 16 vCPUs (AMD EPYC), summing to 19 s.", "BoltzTraP2, band interpolation and Boltzmann transport (10 atoms, 5 bands, 578 irreducible k-points): 12 s on 4 vCPUs (Intel Xeon).", "Together these used 6.3 vCPU-minutes."]}}